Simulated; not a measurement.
{"formula": "Rb3AgCd2F9", "space_group": "P-3m1", "property": "magnetic ground state among collinear orders", "method": {"name": "r²SCAN", "program": "dft", "known_error": "On oxides and halides that come out as metals without a U in our tests, it told rightly whether a magnet has a net moment or is an antiferromagnet in 25 of 44, and gave moments to 32 of 38 that have no magnetic order. Its competing phases and elements may have used any of our builds. Put on one zero, their energies agreed within 0.13 meV per atom in nine of ten, but about one magnetic run in fifty ended in another state."}, "notes": ["The moments are spins alone, and a site's is that within a sphere whose radius is about 0.4 of its atom's shortest bond.", "A label such as F2 counts that element's sites, in the structure's order.", "Without a U, r²SCAN can turn an insulating oxide or halide with moments into a metal.", "r²SCAN can give a metal moments that are too large, or that the real one lacks, and can choose the wrong order."], "caution": "Some of these results are doubtful; see the notes after them.", "values": {"magnetic_order": "ferromagnetic", "kind_of_order_is_decided_in_this_method": false, "net_moment_μB_per_formula_unit": 1.0, "magnetisation_T": 0.046, "site_moments_μB": {"Ag": 0.54, "F2": 0.07}, "spin_polarisation_at_fermi_level_percent": -100, "whole_band_gap_of_the_insulating_spin_eV": 3.52, "list_of_orders": [{"order": "parallel spins", "energy_meV_per_magnetic_atom": 0}, {"order": "spins opposed in none of the Ag–Ag pairs at 6.22 Å and all at 7.63 Å", "energy_meV_per_magnetic_atom": 3.3}, {"order": "spins opposed in 1/3 of the Ag–Ag pairs at 6.22 Å and none at 7.63 Å", "energy_meV_per_magnetic_atom": 22}, {"order": "spins opposed in 2/3 of the Ag–Ag pairs at 6.22 Å and none at 7.63 Å", "energy_meV_per_magnetic_atom": 55}]}, "structure": {"cell": {"a": 6.222, "c": 7.631}, "sites": [["Rb", "1a", 0, 0, 0], ["Rb", "2d", "1/3", "2/3", 0.3388], ["Ag", "1b", 0, 0, 0.5], ["Cd", "2d", "1/3", "2/3", 0.8337], ["F", "3e", 0.5, 0, 0], ["F", "6i", 0.1676, 0.8324, 0.6663]], "relaxed_in": "r²SCAN", "starting_structure": "a calculated one from the Alexandria database"}, "ground_state": {"method": "r²SCAN", "program": "dft", "energy_above_hull_meV_per_atom": 27}, "notes_on_the_results": {"notes": ["By their coarse meshes of k-points, the list's energies can be several meV off.", "The polarisation is averaged over about 0.1 eV, and is negative since it favours the minority spin.", "The magnetic order is undecided, since the lowest states are too close to rank with confidence. One of them has opposed spins and no net moment, and the values are for another.", "This is the lowest state found from eight collinear starts. The list's distances and energies, per Ag, are from rougher runs with fewer k-points, on the structure relaxed from parallel spins. With the full k-points, and relaxed only where that promised a gain, the best other state lies 0.6 meV per Ag higher. The list leaves out further states, from +55 up.", "The Ag ions lie on a symmetry axis and, by a rough count from the net moment, may have their d level partly filled. Uniform strains that split it led to no clearly lower state, but no run started from a Jahn–Teller distortion that alternates from ion to ion. So r²SCAN could have missed a gap that needs such a distortion, or an order of the orbitals or charges.", "The ground state's Fermi level lies about 0.2 eV below a gap of about 2.8 eV, with 1 hole between them for every 15 atoms. It is a half-metal, with its gap in the majority spin."]}}